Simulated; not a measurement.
{"material": "amorphous Pb₅₀Bi₃₀Te₂₀ oxide", "nominal_atomic_percent": {"Bi": 12.77, "O": 57.45, "Pb": 21.28, "Te": 8.51}, "how_its_cells_were_made": "The learned potential PET-MAD-S 1.6 cooled 6 melts of about 100 atoms (starting temperature 3900 to 4400 K) at 86 to 96 K/ps, with its pressure corrected to DFT's, to 45% of their starting temperature, and then to 300 K in a few ps. VASP, in r²SCAN+rVV10 without spin, then relaxed each glass's atoms and volume at 0 K. Springs kept the hot anions from pairing. So fast a quench leaves more disorder than a real glass has, and the composition may really crystallise or unmix.", "cells": 6, "density": {"method": "The volume that VASP's r²SCAN+rVV10 gave after the learned potential's quench.", "known_error": "It was 4% from the measured density (root mean square) in 45 oxide glasses and dense films.", "g_per_cm3": 7.73}, "thermal_conductivity": {"method": "Calculated by the harmonic theory of Allen and Feldman, in r²SCAN+rVV10 without spin, by our plane-wave PAW DFT code. That relaxed each cell's atoms again at its volume, to 0.003 eV/Å, and found its force constants by perturbation theory, at 500 eV and Γ. They were interpolated to 4×4×4 wavevectors, with the long-ranged forces of the Born charges. A mode's diffusivity sums its couplings to the others by the heat flux, and we gave that sum's delta function a Gaussian's standard deviation of 0.59 to 0.67 meV, which is four spacings of the lower half of the modes. The modes have Bose–Einstein statistics, and the structure is frozen at every temperature. Anharmonicity, the long free paths of sound waves, any electrons' heat and a film's interfaces are left out.", "known_error": "It usually reads low, and it failed its check on films. For about 55 bulk oxide glasses at room temperature, it gave a median 0.8 of the measured value, and 0.65 to 1.1 for eight in ten. About a quarter of those were measured as diffusivities, which we multiplied by our own heat capacities. For 19 oxide and nitride films the median was 0.8 too, but that range was 0.5 to 1.6, and it predicted the changes between one laboratory's films no better than assuming none. In–Zn and In–Ga–Zn oxides read 0.45 to 0.75, and no oxide of Hf or Zr could be checked. Other temperatures are nearly unchecked, and the cold values can be much lower still, as Si₃N₄'s was at 100 K.", "numerical_tests": "In tests on three to fourteen oxide cells each, other k-points, a higher cutoff or HSE06 moved the value at 300 K by under 2%. Twice the atoms moved Al₂O₃'s by 2%, and SiO₂'s by −1 ± 8%. VASP's force constants, with our own sum, agreed within 3% in two cells.", "cautions": ["Some of these results are doubtful; see the notes after them."], "at_300_k_w_per_m_k": 0.341, "its_standard_error_over_the_cells": 0.01, "by_cell_at_300_k_w_per_m_k": {"1": 0.363, "2": 0.301, "3": 0.357, "4": 0.358, "5": 0.341, "6": 0.326}, "thermal_diffusivity_at_300_k_mm2_per_s": 0.189, "by_temperature_w_per_m_k": {"100 K": 0.207, "150 K": 0.261, "200 K": 0.299, "250 K": 0.324, "300 K": 0.341, "400 K": 0.361, "500 K": 0.372, "600 K": 0.378}, "notes_on_the_results": {"cautions": ["In cell 4, some interpolated modes away from Γ are imaginary, and are left out."]}}, "minimum_thermal_conductivity": {"method": "Cahill and Pohl's formula, for comparison, with the speeds of sound from Voigt's averages of VASP's r²SCAN+rVV10 elastic constants. For those a learned potential proposed how the ions follow a strain.", "known_error": "For about 75 oxides and nitrides, the value at 300 K was a median 1.0 times the measured one, and 0.7 to 1.6 for eight in ten. Such cells' Young's moduli average about a fifth under the measured ones, so the speeds are probably a tenth low.", "longitudinal_and_transverse_speeds_km_per_s": [2.25, 1.21], "at_300_k_w_per_m_k": 0.35, "at_high_temperature_w_per_m_k": 0.36}, "thermodynamics": {"method": "Our harmonic sums over the same r²SCAN+rVV10 modes of our DFT code, at constant volume.", "known_error": "They weren't checked against measurements. They leave out anharmonicity, expansion, the glass transition and the configurational entropy.", "heat_capacity_j_per_g_k": {"100 K": 0.14, "150 K": 0.177, "200 K": 0.203, "250 K": 0.221, "300 K": 0.234, "400 K": 0.249, "500 K": 0.257, "600 K": 0.262}, "vibrational_entropy_at_300_k_j_per_k_and_mole_of_atoms": 31.9, "zero_point_energy_mev_per_atom": 47.0}, "vibrations": {"method": "Our sums over the same harmonic r²SCAN+rVV10 modes and Allen–Feldman diffusivities of our DFT code, with the cells pooled. A participation ratio is 1 where all atoms share a mode's energy equally.", "known_error": "They weren't checked against measurements. In four cells of various glasses, VASP's wavenumbers agreed within about 5 cm⁻¹ (root mean square). So small a cell describes the lowest band poorly, and overstates a localised mode's participation ratio.", "columns": ["per cent of the modes", "their mean diffusivity in mm²/s", "per cent of the conductivity at 300 K", "their mean participation ratio at Γ", "per cent of the infrared intensity at Γ, by the Born charges of every cell"], "by_wavenumber_per_cm": {"0 to 50": [11.6, 0.287, 20.7, 0.28, 0.9], "50 to 100": [18.3, 0.177, 20.0, 0.29, 2.6], "100 to 150": [13.2, 0.129, 10.3, 0.32, 4.3], "150 to 200": [7.9, 0.132, 6.1, 0.26, 5.7], "200 to 250": [6.4, 0.174, 6.4, 0.22, 9.5], "250 to 300": [6.5, 0.197, 6.9, 0.21, 10.9], "300 to 350": [6.6, 0.214, 7.2, 0.22, 13.3], "350 to 400": [6.2, 0.242, 7.2, 0.2, 11.3], "400 to 450": [5.1, 0.252, 5.7, 0.18, 9.5], "450 to 500": [4.0, 0.218, 3.6, 0.15, 6.8], "500 to 550": [3.5, 0.189, 2.5, 0.13, 5.8], "550 to 600": [2.9, 0.145, 1.5, 0.1, 5.6], "600 to 650": [2.2, 0.118, 0.8, 0.07, 5.1], "650 to 700": [2.9, 0.105, 0.9, 0.07, 5.5], "700 to 750": [2.1, 0.049, 0.3, 0.05, 2.6], "750 to 800": [0.6, 0.013, 0.0, 0.03, 0.6]}}, "dielectric_response": {"method": "Perturbation theory in r²SCAN+rVV10 by our DFT code, on a shifted 2×2×2 mesh, with the ions' part from the harmonic modes at Γ. One soft mode can dominate that part in a cell, so these are medians over every cell.", "known_error": "These weren't themselves checked against measurements. In 356 oxide cells both constants were a median 2% above those of a method in VASP, whose static constant erred by about 25% against measured oxides. That one was 1.6 to 1.8 times too high for five of nine films with much La or Zr, and only 0.4 to 0.6 of the four highest measured constants, those of Nb₂O₅, SrTa₂O₆, LaLuO₃ and a bismuth borate.", "electronic_dielectric_constant": 5.06, "static_dielectric_constant": 23.8, "mean_born_charges_e": {"Bi": 3.79, "O": -2.43, "Pb": 2.89, "Te": 3.54}}, "run_times": ["r²SCAN+rVV10 relaxation, perturbation theory with a field and Allen–Feldman sums in our DFT code, 6 runs (96 to 103 atoms): 885 to 2,579 s each on 16 vCPUs (AMD EPYC)."]}